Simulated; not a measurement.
{"material": "amorphous SiO₂/largely crystalline HfO₂ with an oxide layer of Sn, at 3.6×10¹⁴ cations/cm²", "family": "thinner and thicker dipole layers between amorphous silica and largely crystalline hafnia", "design": {"dopant": "Sn", "codopant": null, "share": 50, "cations": 4}, "added_cations_1e14_per_cm2": {"Sn": 3.63}, "method": "Learned potentials made this structure. NEP89 quenched the two films, and PET-MAD relaxed them, and then, with every mass set to 25 u, melted the middle of the stack at 5000 K, held it at 3200 K for 4.5 ps, cooled it to 1400 K in 9 ps and then to 100 K, and relaxed it. r²SCAN at 500 eV (PAW, Γ point, dipole correction) then relaxed it for up to 12 steps, towards 0.12 eV/Å. Atoms tagged 0 stayed where the potentials put them, and those tagged 2 moved as one body. The undoped stacks' and crystalline oxides' values were calculated beforehand in the DFT code, with the same PAW files. A threshold shift is the vacuum step of a blank, which is the same stack with a layer of HfO₂, less this stack's. The blank's layer has as many cations as this one. What HSE06 adds to the blank is taken from a blank with eight. No cell was tested for whether bonds still join the silica to the hafnia.", "check_against_measurements": "At this dose the method failed its check. With La, Al and Y, mean shifts from the blank were 0.165 V off, where predicting no shift gives 0.166, though the three came out in the measured order. From the stack with no layer, which wasn't the check's zero, they were 0.05 V off. The measured values were interpolated or scaled from other doses, and the other elements and quantities are unchecked at this one. No measured shift was compared for Sn.", "limits": "There is no silicon channel, gate metal or fixed charge, and the layer was put at the interface by hand. The potentials have no explicit long-range electrostatics. PET-MAD's energies favour large dipoles more than r²SCAN's do, so it probably exaggerates differences between layers. The slab's free faces can set its gap. The melt's height is fixed by an assumed volume for each oxide, which the added thickness mostly repeats.", "note": "This is one small glass. Its step scatters from glass to glass by 0.6 to 1.2 V, depending on the layer, so only the mean of many is a prediction. A state's shares are as the DFT code divides it among the atoms, and another division would give other shares.", "zero_of_the_shifts": "The blank only adds HfO₂ to HfO₂, which should shift nothing, yet its vacuum step lies 0.21 ± 0.05 V from that of the stack with no layer, for an unknown cause. So the zero of these shifts is unsure by about that much, and those from the blank were mostly more negative than the measured ones. This layer's mean shift is negative from the blank and positive from the stack with no layer, so the calculation doesn't show which way it moves a threshold.", "threshold_shift_of_all_cells_V": {"mean": -0.082, "standard_error": 0.066, "cells": 118, "mean_from_the_stack_with_no_layer": 0.111}, "r2SCAN": {"vacuum_step_hafnia_less_silica_eV": 0.167, "slab_gap_eV": 1.0, "highest_filled_state_shares": {"O": 0.95, "Si": 0.0, "Hf": 0.04, "Sn": 0.0}, "lowest_empty_state_shares": {"O": 0.54, "Si": 0.06, "Hf": 0.0, "Sn": 0.4}, "threshold_shift_V": -2.045, "largest_force_left_eV_per_angstrom": 0.363, "dopants": {"Sn": {"effective_coordination_number": 4.3, "oxygen_bond_angstrom": 1.989, "share_of_its_oxygens_on_Si": 0.47, "share_of_its_oxygens_on_Hf": 0.53}}, "Si_O_Si_bridges": 40, "oxygens_on_one_Si": 17, "O_O_bonds": 0}, "structure_from_the_learned_potentials": {"cell_angstrom": [10.5, 10.5, 28.0], "elements": "O Si Si O O Si Si O O Si O O O O O O Si Si O O O O O Si O O O O O Si O O Si Si Si O O O O O Si O Si O O Si O Si O O O O O O Si Si Si O Si O Si O O O O O Si Si Si O O O O O Hf O O O O O Hf O Hf O Hf O O O O Hf O O O O O Hf O Hf Hf O Hf O O Hf Hf O O O O Hf O O Hf O O Hf Hf O Hf Hf O Hf Hf O O O Hf O O O O Hf O Hf O O Hf Hf O O O O O O Sn Sn O O O O Sn O O O Sn O", "tags": "100010010110110111110011000011111010011100101100100110011100101100100111222212212121221211222221122221211212112212211212111111212112211222111111111111111111", "positions_angstrom": [[1.423, 4.797, 11.999], [0.858, 0.258, 6.61], [0.683, 7.931, 6.262], [0.767, 7.976, 7.893], [9.546, 5.65, 11.207], [5.648, 7.048, 6.517], [1.409, 3.101, 6.675], [6.116, 1.92, 12.317], [6.904, 7.275, 5.465], [3.478, 3.143, 15.185], [8.392, 1.385, 13.57], [8.52, 2.298, 8.138], [3.472, 1.493, 15.238], [7.627, 3.846, 13.234], [2.857, 6.079, 7.982], [4.588, 0.045, 11.054], [4.895, 1.27, 17.928], [8.208, 5.249, 13.74], [8.22, 8.035, 10.95], [3.838, 0.747, 8.684], [10.346, 3.455, 6.417], [1.143, 9.414, 5.728], [2.644, 3.448, 13.815], [8.105, 9.162, 12.09], [4.306, 6.373, 5.861], [8.108, 4.556, 6.916], [7.948, 8.412, 7.549], [8.141, 2.042, 5.665], [7.334, 10.372, 11.403], [7.594, 2.576, 9.511], [8.318, 2.563, 10.992], [3.573, 8.722, 8.951], [4.931, 6.002, 11.494], [8.178, 8.204, 5.929], [6.048, 0.798, 11.161], [1.36, 10.481, 8.133], [1.685, 6.778, 5.734], [2.008, 9.924, 13.185], [5.989, 9.48, 9.409], [0.16, 0.81, 15.322], [8.206, 0.493, 6.218], [6.148, 6.028, 7.665], [7.687, 2.403, 12.554], [6.993, 0.261, 7.313], [0.708, 7.17, 12.724], [4.424, 9.983, 9.508], [1.627, 2.932, 8.262], [8.802, 3.104, 6.741], [0.126, 9.77, 10.264], [5.395, 8.51, 7.246], [6.852, 3.969, 9.167], [4.178, 4.631, 11.968], [2.683, 2.628, 11.224], [9.749, 0.4, 6.732], [2.838, 5.842, 6.388], [2.749, 3.905, 12.265], [8.037, 6.37, 10.894], [6.382, 5.91, 10.803], [6.639, 9.308, 7.982], [1.596, 1.596, 6.042], [0.13, 5.691, 12.407], [2.412, 4.269, 6.102], [3.894, 6.528, 10.346], [6.336, 1.556, 9.729], [9.667, 7.594, 5.739], [8.064, 9.692, 5.224], [2.986, 7.215, 9.259], [0.899, 9.18, 8.984], [7.376, 5.182, 8.234], [8.259, 6.1, 9.218], [9.848, 5.172, 13.778], [1.66, 7.931, 10.028], [4.625, 6.518, 20.965], [4.295, 8.268, 22.776], [3.146, 10.018, 22.35], [7.104, 4.768, 22.73], [8.458, 4.74, 19.082], [9.548, 8.271, 22.773], [7.146, 10.022, 20.77], [0.73, 6.317, 17.149], [0.483, 1.268, 21.244], [3.216, 8.353, 18.81], [5.739, 4.767, 21.252], [5.908, 6.504, 17.216], [3.149, 3.018, 22.348], [1.852, 4.774, 22.726], [7.393, 8.981, 13.578], [7.152, 6.512, 20.768], [7.777, 6.414, 12.676], [7.273, 10.071, 18.512], [4.622, 3.018, 20.957], [4.621, 10.021, 20.966], [9.874, 6.522, 20.96], [1.85, 1.268, 22.716], [9.547, 4.774, 22.776], [1.889, 9.917, 18.572], [5.982, 8.33, 19.03], [8.402, 6.518, 22.353], [5.738, 1.27, 21.255], [9.545, 1.264, 22.772], [8.401, 3.019, 22.358], [0.154, 9.981, 17.561], [1.897, 3.022, 20.764], [4.634, 4.814, 17.236], [6.304, 7.351, 14.162], [7.153, 3.019, 20.772], [3.455, 6.518, 17.042], [9.873, 3.022, 20.968], [3.332, 1.275, 18.38], [2.056, 3.084, 18.554], [9.867, 10.018, 20.955], [7.106, 8.268, 22.722], [2.15, 6.493, 18.62], [1.897, 10.015, 20.763], [1.902, 6.518, 20.764], [7.274, 3.068, 18.657], [7.312, 6.518, 18.625], [4.292, 1.273, 22.776], [8.932, 10.306, 14.726], [3.149, 6.517, 22.351], [2.633, 9.559, 16.61], [9.84, 1.37, 17.406], [4.639, 8.209, 17.276], [5.216, 8.355, 15.405], [9.711, 8.58, 15.375], [8.448, 1.253, 18.909], [0.488, 4.772, 21.249], [3.296, 4.712, 18.863], [1.854, 8.27, 22.72], [9.561, 9.619, 12.699], [0.825, 1.339, 19.068], [8.401, 10.018, 22.352], [7.103, 1.272, 22.731], [10.002, 7.993, 17.203], [8.201, 0.166, 16.601], [4.294, 4.764, 22.771], [0.487, 8.272, 21.245], [5.735, 8.27, 21.252], [8.414, 8.414, 18.458], [5.944, 1.25, 19.224], [5.978, 4.734, 19.017], [8.548, 3.134, 17.08], [8.726, 6.333, 17.156], [5.495, 2.701, 17.404], [2.05, 0.116, 15.028], [9.86, 4.726, 17.586], [7.351, 5.829, 14.972], [0.507, 3.074, 17.22], [0.767, 4.742, 19.147], [0.744, 8.139, 19.082], [3.266, 2.543, 9.342], [5.431, 10.33, 17.36], [4.755, 4.136, 15.282], [2.9, 3.56, 16.687], [0.798, 8.941, 11.987], [4.989, 7.004, 12.754]]}, "structure_after_r2SCAN": {"cell_angstrom": [10.5, 10.5, 28.0], "elements": "O Si Si O O Si Si O O Si O O O O O O Si Si O O O O O Si O O O O O Si O O Si Si Si O O O O O Si O Si O O Si O Si O O O O O O Si Si Si O Si O Si O O O O O Si Si Si O O O O O Hf O O O O O Hf O Hf O Hf O O O O Hf O O O O O Hf O Hf Hf O Hf O O Hf Hf O O O O Hf O O Hf O O Hf Hf O Hf Hf O Hf Hf O O O Hf O O O O Hf O Hf O O Hf Hf O O O O O O Sn Sn O O O O Sn O O O Sn O", "tags": "100010010110110111110011000011111010011100101100100110011100101100100111222212212121221211222221122221211212112212211212111111212112211222111111111111111111", "positions_angstrom": [[1.492, 4.701, 11.646], [0.858, 0.258, 6.61], [0.683, 7.931, 6.262], [0.767, 7.976, 7.893], [9.645, 5.657, 11.031], [5.648, 7.048, 6.517], [1.409, 3.101, 6.675], [6.167, 1.878, 12.293], [6.904, 7.275, 5.465], [3.636, 3.196, 14.942], [8.51, 1.29, 13.421], [8.52, 2.298, 8.138], [3.635, 1.546, 14.899], [7.714, 3.768, 13.119], [2.857, 6.079, 7.982], [4.569, 0.007, 11.05], [5.063, 1.286, 17.652], [8.364, 5.142, 13.595], [8.279, 8.006, 10.836], [3.854, 0.692, 8.7], [10.346, 3.455, 6.417], [1.143, 9.414, 5.728], [2.716, 3.574, 13.634], [8.116, 9.06, 12.041], [4.306, 6.373, 5.861], [8.108, 4.556, 6.916], [7.948, 8.412, 7.549], [8.141, 2.042, 5.665], [7.274, 10.258, 11.408], [7.563, 2.556, 9.491], [8.359, 2.496, 10.914], [3.49, 8.708, 8.971], [4.987, 5.855, 11.403], [8.178, 8.204, 5.929], [6.053, 0.756, 11.155], [1.36, 10.481, 8.133], [1.685, 6.778, 5.734], [2.146, 9.889, 13.043], [5.982, 9.418, 9.408], [0.324, 0.845, 15.09], [8.206, 0.493, 6.218], [6.148, 6.028, 7.665], [7.758, 2.323, 12.483], [6.993, 0.261, 7.313], [0.881, 7.033, 12.615], [4.432, 9.893, 9.538], [1.627, 2.932, 8.262], [8.802, 3.104, 6.741], [0.512, 10.02, 10.315], [5.395, 8.51, 7.246], [6.852, 3.969, 9.167], [4.214, 4.398, 11.539], [2.565, 2.341, 11.277], [9.749, 0.4, 6.732], [2.838, 5.842, 6.388], [2.783, 3.82, 12.055], [8.103, 6.348, 10.805], [6.424, 5.93, 10.683], [6.639, 9.308, 7.982], [1.596, 1.596, 6.042], [0.246, 5.599, 12.205], [2.412, 4.269, 6.102], [3.909, 6.602, 10.4], [6.342, 1.496, 9.71], [9.667, 7.594, 5.739], [8.064, 9.692, 5.224], [2.949, 7.164, 9.295], [0.899, 9.18, 8.984], [7.376, 5.182, 8.234], [8.318, 6.1, 9.126], [10.0, 5.017, 13.548], [1.57, 7.851, 10.006], [4.786, 6.53, 20.692], [4.456, 8.28, 22.503], [3.308, 10.03, 22.078], [7.265, 4.78, 22.457], [8.613, 4.751, 18.796], [9.71, 8.283, 22.501], [7.308, 10.033, 20.498], [0.907, 6.331, 16.884], [0.644, 1.28, 20.971], [3.381, 8.373, 18.558], [5.901, 4.779, 20.979], [6.109, 6.57, 16.806], [3.311, 3.03, 22.075], [2.013, 4.785, 22.454], [7.492, 8.781, 13.525], [7.314, 6.524, 20.496], [7.881, 6.305, 12.548], [7.427, 10.07, 18.281], [4.784, 3.03, 20.684], [4.782, 10.033, 20.693], [10.035, 6.534, 20.688], [2.012, 1.28, 22.444], [9.709, 4.785, 22.504], [2.072, 9.945, 18.34], [6.144, 8.317, 18.742], [8.564, 6.53, 22.081], [5.899, 1.282, 20.982], [9.707, 1.276, 22.499], [8.562, 3.031, 22.086], [0.347, 10.008, 17.318], [2.058, 3.034, 20.491], [4.8, 4.846, 16.986], [6.373, 7.168, 14.176], [7.314, 3.031, 20.499], [3.629, 6.528, 16.803], [10.034, 3.034, 20.695], [3.5, 1.289, 18.108], [2.228, 3.103, 18.31], [10.028, 10.03, 20.682], [7.268, 8.28, 22.449], [2.317, 6.502, 18.37], [2.058, 10.027, 20.49], [2.063, 6.53, 20.491], [7.438, 3.084, 18.385], [7.463, 6.546, 18.339], [4.453, 1.285, 22.503], [9.125, 10.262, 14.591], [3.311, 6.529, 22.079], [2.831, 9.577, 16.381], [10.025, 1.394, 17.202], [4.77, 8.25, 17.011], [5.206, 8.386, 15.102], [10.038, 8.586, 15.118], [8.605, 1.274, 18.649], [0.649, 4.784, 20.976], [3.466, 4.725, 18.609], [2.015, 8.282, 22.448], [9.611, 9.54, 12.523], [0.992, 1.367, 18.804], [8.562, 10.03, 22.08], [7.265, 1.284, 22.458], [10.2, 8.016, 16.993], [8.361, 0.098, 16.398], [4.455, 4.776, 22.498], [0.648, 8.284, 20.973], [5.897, 8.281, 20.979], [8.587, 8.427, 18.225], [6.101, 1.269, 18.945], [6.14, 4.789, 18.689], [8.719, 3.129, 16.812], [8.92, 6.376, 16.928], [5.654, 2.718, 17.125], [2.217, 0.162, 14.858], [10.03, 4.74, 17.314], [7.607, 5.695, 14.876], [0.683, 3.088, 16.958], [0.928, 4.759, 18.87], [0.915, 8.146, 18.8], [2.432, 1.714, 9.494], [5.587, 10.339, 17.096], [4.91, 4.194, 15.003], [3.08, 3.573, 16.441], [0.886, 8.847, 12.008], [5.058, 6.605, 12.815]]}, "run_times": ["melt and quench of 2 cells with the learned potential PET-MAD, 64 runs (156 atoms): 2,024 to 5,084 s each on 4 vCPUs (AMD EPYC, Intel Xeon).", "r²SCAN relaxation, 128 runs (156 atoms): 91 to 918 s each on 16 vCPUs (AMD EPYC, Intel Xeon).", "HSE06 single point, 4 runs (156 atoms): 401 to 711 s each on 16 vCPUs (AMD EPYC, Intel Xeon)."]}